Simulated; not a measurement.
{"formula": "LaYTi", "space_group": "P4/nmm", "property": "relaxed structure and formation energy", "method": {"name": "r²SCAN", "program": "dft", "known_error": "On alloys and other crystals with few anions or none in our tests, it missed measured formation enthalpies by 0.05 eV per atom and volumes by 1.5% on average. Its competing phases and elements may have used any of our builds. Put on one zero, their energies agreed within 0.13 meV per atom in nine of ten, but about one magnetic run in fifty ended in another state."}, "notes": ["A learned potential took the relaxation's first steps, and DFT finished it. No distortion of lower symmetry was looked for, except any that an order of spins or orbitals brings, so the crystal may be unstable against one.", "The hull is built from a list of measured and predicted phases of these elements, in the same method. Most of those were relaxed by a learned potential and then loosely by DFT, which in a few left the potential's cell as it was.", "In our tests the cohesive energies of 22 transition metals missed by 0.4 eV per atom on average, and a compound carries its elements' errors in proportion.", "The states at the Fermi level are averaged over about 0.1 eV.", "Our list of phases has no other structure of this formula, so none was compared.", "r²SCAN can give a metal moments that are too large, or that the real one lacks, and can choose the wrong order."], "structure": {"origin_choice": 2, "cell": {"a": 3.612, "c": 13.5}, "sites": [["La", "2c", 0.25, 0.25, 0.1006], ["Y", "2c", 0.25, 0.25, 0.6948], ["Ti", "2c", 0.25, 0.25, 0.4596]], "relaxed_in": "r²SCAN", "before_relaxation": {"source": "a calculated one from the Alexandria database", "space_group": "P4/nmm", "origin_choice": 2, "cell": {"a": 3.599, "c": 13.255}, "sites": [["La", "2c", 0.25, 0.25, 0.0994], ["Y", "2c", 0.25, 0.25, 0.6904], ["Ti", "2c", 0.25, 0.25, 0.4585]]}}, "values": {"formation_energy_eV_per_atom": 0.096, "energy_above_hull_meV_per_atom": 96, "cohesive_energy_eV_per_atom": 4.15, "band_gap_eV": 0.0, "states_at_fermi_level_per_eV_per_atom": 1.05, "unenhanced_sommerfeld_coefficient_mJ_per_K2_per_mol_of_atoms": 2.48, "density_g_per_cm3": 5.2, "volume_Å3_per_atom": 29.36, "magnetic_order": "ferromagnetic", "kind_of_order_is_decided_in_this_method": true, "net_moment_μB_per_formula_unit": 0.67, "dimensions_of_bonding": 3, "is_polar": false, "nearest_neighbours_Å": {"Ti–Ti": 2.78, "Y–Ti": 3.18, "La–La": 3.61}, "neighbours": {"La": "8 La (4 at 3.61 and 4 at 3.73 Å) and 4 Y at 3.76 Å [cuboctahedron]", "Y": "5 Ti (1 at 3.18 and 4 at 3.30 Å), 4 Y at 3.61 Å and 4 La at 3.76 Å", "Ti": "4 Ti at 2.78 Å and 5 Y (1 at 3.18 and 4 at 3.30 Å)"}, "lowest_mixture_of_other_formulas": [{"formula": "La", "share_of_atoms": 0.333}, {"formula": "Ti", "share_of_atoms": 0.333}, {"formula": "Y", "share_of_atoms": 0.333}], "energy_above_that_mixture_meV_per_atom": 96}, "notes_on_the_results": {"notes": ["The formation energy is relative to double hcp La, hcp Y (ferromagnetic in r²SCAN, unlike the real metal; the moments lower that metal by about 40 meV per Y atom) and ω-Ti (lower in r²SCAN than its usual form)."]}, "run_times": {"relaxation_and_ground_state": ["The learned potential PET-MAD, first guess at the structure, which DFT may not use (6 atoms): 20 s on 4 vCPUs (Intel Xeon).", "r²SCAN single point, 9 runs: from 15 s (6 atoms, 256 k-points, light settings) to 55 s (6 atoms, 484 k-points, spin-polarised) on 4 vCPUs, summing to 4.4 min.", "r²SCAN single point, 7 runs (spin-polarised): from 17 s (12 atoms, 128 k-points, light settings) to 2.2 min (24 atoms, 64 k-points, light settings) on 16 vCPUs, summing to 5.7 min.", "r²SCAN relaxation, 3 runs (spin-polarised, 6 steps): from 14 s (6 atoms, 256 k-points) to 1.8 min (24 atoms, 100 k-points) on 16 vCPUs, summing to 2.3 min.", "r²SCAN single point with band energies (6 atoms, 784 k-points, bands at 141 k-points, spin-polarised): 26 s on 16 vCPUs (Intel Xeon).", "Together these used 2.6 vCPU-hours."]}}